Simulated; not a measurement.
{"formula": "K2CuCr2O8·2H2O", "space_group": "P-1", "property": "magnetic ground state among collinear orders", "method": {"name": "r²SCAN+U (U = 3 eV on Cu and 1 eV on Cr)", "program": "dft", "known_error": "It can choose the wrong order, or give one to a crystal that really has none, and on three antiferromagnets of divalent Cu in our tests, r²SCAN with a U made the strongest coupling 1.3 to 1.9 times the measured one. Its competing phases and elements may have used any of our builds. Put on one zero, their energies agreed within 0.13 meV per atom in nine of ten, but about one magnetic run in fifty ended in another state."}, "notes": ["The moments are spins alone, and a site's is that within a sphere whose radius is about 0.4 of its atom's shortest bond.", "A label such as O2 counts that element's sites, in the structure's order.", "In our tests on ten oxides and oxychlorides of divalent Cu, the gap in r²SCAN with a U missed measured ones by 0.4 eV on average, and was from 1.0 too narrow to 0.4 too wide."], "caution": "Some of these results are doubtful; see the notes after them.", "values": {"magnetic_order": "antiferromagnetic", "kind_of_order_is_decided_in_this_method": false, "net_moment_μB_per_formula_unit": 0.0, "site_moments_μB": {"Cu": [0.75, -0.75], "O2": [0.05, -0.05]}, "list_of_orders": [{"order": "the ground state's order (spins opposed in all of the Cu–Cu pairs at 5.80 Å, all at 6.22 Å and none at 7.37 Å)", "energy_meV_per_magnetic_atom": -0.4}, {"order": "spins opposed in none of the Cu–Cu pairs at 5.80 Å, all at 6.22 Å and none at 7.37 Å", "energy_meV_per_magnetic_atom": -0.4}, {"order": "spins opposed in none of the Cu–Cu pairs at 5.80 Å, all at 6.22 Å and all at 7.37 Å", "energy_meV_per_magnetic_atom": -0.4}, {"order": "spins opposed in all of the Cu–Cu pairs at 5.80 Å, all at 6.22 Å and all at 7.37 Å", "energy_meV_per_magnetic_atom": -0.4}, {"order": "parallel spins", "energy_meV_per_magnetic_atom": 0}]}, "structure": {"cell": {"a": 5.795, "b": 6.222, "c": 7.368, "alpha": 110.36, "beta": 95.5, "gamma": 108.04}, "sites": [["K", "2i", 0.3487, 0.6996, 0.2408], ["Cu", "1a", 0, 0, 0], ["Cr", "2i", 0.307, 0.6604, 0.7643], ["O", "2i", 0.0596, 0.9859, 0.2647], ["O", "2i", 0.089, 0.7102, 0.8907], ["O", "2i", 0.215, 0.3616, 0.6272], ["O", "2i", 0.3489, 0.8151, 0.6273], ["O", "2i", 0.4319, 0.2596, 0.0785], ["H", "2i", 0.068, 0.1404, 0.7089], ["H", "2i", 0.1064, 0.1411, 0.3829]], "relaxed_in": "r²SCAN+U (U = 3 eV on Cu and 1 eV on Cr)", "starting_structure": "a calculated one from the Open Quantum Materials Database"}, "ground_state": {"method": "r²SCAN+U", "program": "dft", "energy_above_hull_meV_per_atom": 0}, "notes_on_the_results": {"notes": ["By their coarse meshes of k-points, the list's energies can be several meV off.", "The lowest orders that were compared lie within 1 meV per magnetic atom of each other, so in this method the crystal would order only below about 10 K, if at all, unless other pairs of spins couple more strongly.", "The magnetic order is undecided, since the lowest states are too close to rank with confidence. One of them has a net moment of 1.0 μB per formula unit, and the values are for another. Spins are opposed in all of the Cu–Cu pairs at 5.80 Å and in all at 6.22 Å. The spins form alternating (1 −1 0) layers, 4.8 Å apart.", "This is the lowest state found from nine collinear starts. The list's distances and energies, per Cu, are from rougher runs with fewer k-points, on the structure relaxed from parallel spins. With the full k-points, and relaxed only where that promised a gain, this state lies 0.4 meV per Cu below parallel spins. Relaxing this order promised next to no gain, so its structure is the one to which the parallel start relaxed. The gap depends on the order: in r²SCAN+U and on the same k-points, another state, with a net moment of 1.0 μB per formula unit, has a gap that is 0.09 eV narrower. The list leaves out further states, from 0.0 up.", "The electrons with a U may settle in several states, and this is the lowest that a search found in this cell."]}}